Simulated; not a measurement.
{"formula": "Yb2Ni12As7", "space_group": "P-6", "property": "electric field gradients and quadrupole couplings", "method": {"name": "r²SCAN", "program": "our DFT code", "known_error": "In our tests on 74 crystals, 83 quadrupole couplings of various elements lay typically 10% from the measured ones, and within 25% four times in five, though small ones can be far off."}, "notes": ["The gradients are for atoms at rest. Vzz is the tensor's principal value of largest size. A coupling is the size of eQVzz/h, for the isotope's tabulated quadrupole moment Q (Stone, IAEA, INDC(NDS)-0833, 2021). A site's number counts its element's sites in the structure's order.", "Spin–orbit coupling is left out, which can move the gradients at and beside Yb. In our tests it moved some heavy elements' by next to nothing, and Bi's in Bi₂Se₃ by over half.", "The gradient at Ni1, Ni2, Ni3 and Ni4 is less sure than the known error says. In our repeats of gradients over 0.3 × 10²¹ V/m² that passed our other checks, our DFT code's and VASP's sizes differed by over a quarter at 17 of 48 sites of Ni and 12 of 44 of Ir, against 4% of all others.", "The remaining notes are on the crystal's structure and ground state.", "r²SCAN binds trivalent Yb too weakly, by about 0.6 eV for each Yb atom beyond its usual error, and divalent YbCl₂ by 0.4, in our tests against measurement. It also puts Yb's filled 4f levels too high, which narrows the gap of a compound of divalent Yb or closes it."], "caution": "Some of these results are doubtful; see the notes after them.", "values": {"sites": {"Yb1": {"Vzz_1e21_V_per_m2": null}, "Yb2": {"Vzz_1e21_V_per_m2": null}, "Ni1": {"Vzz_1e21_V_per_m2": 2.44, "asymmetry": 0.13, "isotope": "61Ni", "quadrupole_coupling_size_MHz": 9.56, "highest_NQR_line_MHz": 4.79}, "Ni2": {"Vzz_1e21_V_per_m2": 1.51, "asymmetry": 0.31, "isotope": "61Ni", "quadrupole_coupling_size_MHz": 5.93, "highest_NQR_line_MHz": 3.01}, "Ni3": {"Vzz_1e21_V_per_m2": 1.75, "asymmetry": 0.36, "isotope": "61Ni", "quadrupole_coupling_size_MHz": 6.86, "highest_NQR_line_MHz": 3.5}, "Ni4": {"Vzz_1e21_V_per_m2": 1.33, "asymmetry": 0.28, "isotope": "61Ni", "quadrupole_coupling_size_MHz": 5.23, "highest_NQR_line_MHz": 2.65}, "As1": {"Vzz_1e21_V_per_m2": 6.62, "asymmetry": 0.0, "Vzz_axis": "along c", "isotope": "75As", "quadrupole_coupling_size_MHz": 49.8, "highest_NQR_line_MHz": 24.9}, "As2": {"Vzz_1e21_V_per_m2": -5.55, "asymmetry": 0.49, "Vzz_axis": "at right angles to c", "isotope": "75As", "quadrupole_coupling_size_MHz": 41.8, "highest_NQR_line_MHz": 21.7}, "As3": {"Vzz_1e21_V_per_m2": 2.52, "asymmetry": 0.78, "Vzz_axis": "at right angles to c (towards a neighbouring Ni)", "isotope": "75As", "quadrupole_coupling_size_MHz": 18.9, "highest_NQR_line_MHz": 10.4}}}, "structure": {"cell": {"a": 9.312, "c": 3.772}, "sites": [["Yb", "1a", 0, 0, 0], ["Yb", "1d", "1/3", "2/3", 0.5], ["Ni", "3j", 0.1012, 0.3886, 0], ["Ni", "3j", 0.3878, 0.2084, 0], ["Ni", "3k", 0.0438, 0.7586, 0.5], ["Ni", "3k", 0.5503, 0.1229, 0.5], ["As", "1e", "2/3", "1/3", 0], ["As", "3j", 0.0745, 0.623, 0], ["As", "3k", 0.2589, 0.0364, 0.5]], "relaxed_in": "r²SCAN", "starting_structure": "a calculated one from the Materials Project"}, "ground_state": {"method": "r²SCAN", "program": "our DFT code", "energy_above_hull_meV_per_atom": 0, "magnetic_order": "none"}, "notes_on_the_results": {"notes": ["In 10²¹ V/m², Vzz comes out as +0.51 (asymmetry 0.00) at Yb1 and −1.93 (asymmetry 0.00) at Yb2. That isn't given as a value, since the f shell may be partly filled, and this calculation can't be relied on for which of its orbitals are filled.", "By Löwdin's projections, As1's p orbital along the axis of Vzz holds 1.28 electrons, and the two across it 1.27 each on average; As2's p orbital along the axis of Vzz holds 1.32 electrons, and the two across it 1.28 each on average; As3's p orbital along the axis of Vzz holds 1.27 electrons, and the two across it 1.31 each on average. These counts move charge from anions to cations, so they compare only between sites with like neighbours, and to about 0.03 electron. In our tests an imbalance of under 0.2 electron followed the gradient poorly.", "At Ni1, Ni2, Ni3 and Ni4, a coarser mesh of k-points may change the gradient by up to a quarter, or by 0.04 × 10²¹ V/m² where it is small."]}, "run_times": {"this_property": ["Our DFT code, r²SCAN single point with electric field gradients, 2 runs (21 atoms): 75 s (351 k-points) and 2.4 min (833 k-points) on 16 vCPUs (AMD EPYC).", "Our DFT code, r²SCAN single point (21 atoms, 351 k-points): 88 s on 16 vCPUs (AMD EPYC).", "Together these used 82 vCPU-minutes."]}}